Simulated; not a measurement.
{"formula": "SrRuF6", "space_group": "P-1", "property": "Mössbauer parameters", "of": {"nucleus": "99Ru"}, "method": {"name": "r²SCAN", "program": "dft", "known_error": "In our tests its isomer shifts missed 11 measured ones by 0.06 mm/s on average, of a range of 1.9."}, "notes": ["The parameters are for atoms at rest. Velocities are for the γ ray of 89.4 keV. The coupling is eQVzz, for the excited level's tabulated quadrupole moment Q of +231 mb (Stone, IAEA, INDC(NDS)-0833, 2021).", "The hyperfine field rests on the calculated magnetic order, leaves out its orbital and dipolar parts, which can be as large, and isn't given as a value. In our tests on two oxides, with parallel spins, it was 0.9 and 2.9 times the measured one.", "The isomer shift is against Ru metal, from the density at the nucleus by a straight line that is fitted to the measured shifts of 11 sites. Four of those are complex ions, which we calculated in salts of our own choice. We haven't compared this nucleus's calculated couplings with measured ones.", "The gradients are those of the magnetic state, whose order, uneven filling of the orbitals or slight distortion can give a site a gradient or an asymmetry that the structure's symmetry forbids.", "The gradient at Ru depends on how its open d shell is filled, which spin–orbit coupling, left out here, can change. In our tests on four salts of Fe with nearly degenerate d orbitals, the splittings were mostly 1.6 to 3 times too large.", "The remaining notes are on the crystal's structure and ground state.", "r²SCAN can choose the wrong magnetic order, or give one to a crystal that really has none."], "caution": "The crystal's structure or ground state is in some doubt; see the notes after the results.", "structure": {"cell": {"a": 4.637, "b": 4.672, "c": 4.894, "alpha": 97.51, "beta": 97.85, "gamma": 98.33}, "sites": [["Sr", "1a", 0, 0, 0], ["Ru", "1h", 0.5, 0.5, 0.5], ["F", "2i", 0.1634, 0.2628, 0.573], ["F", "2i", 0.2541, 0.5612, 0.1649], ["F", "2i", 0.4369, 0.8401, 0.7456]], "relaxed_in": "r²SCAN", "starting_structure": "a calculated one from the Open Quantum Materials Database"}, "values": {"sites": {"Ru": {"isomer_shift_mm_per_s": -0.31, "quadrupole_coupling_mm_per_s": 1.73, "Vzz_1e21_V_per_m2": 22.3, "asymmetry": 0.05, "Vzz_axis": "at 17° to its shortest bond (to F)", "contact_hyperfine_field_T": null}}}, "ground_state": {"method": "r²SCAN", "program": "dft", "energy_above_hull_meV_per_atom": 0, "magnetic_order": "ferromagnetic", "kind_of_order_is_decided_in_this_method": false}, "notes_on_the_results": {"notes": ["At Ru the calculation gives a contact hyperfine field of −42.1 T, counted as positive along the crystal's net spin moment.", "By Löwdin's projections, Ru's d orbitals hold 5.87 electrons, and dxy + dx²−y² − (dxz + dyz)/2 − dz² is +0.69, with z along the axis of Vzz. These counts move charge from anions to cations, so they compare only between sites with like neighbours, and to about 0.03 electron. A positive imbalance makes Vzz more positive, but uneven p orbitals, which aren't counted, often outweigh it.", "The remaining notes are on the crystal's structure and ground state.", "The crystal's relaxation began in space group R-3 with 8 atoms in the primitive cell, and didn't keep that symmetry.", "The magnetic order is undecided, since the lowest states are too close to rank with confidence.", "Without a U, the gap in r²SCAN of a compound with moments on an open d shell can be several times too narrow.", "The ground state leaves out spin–orbit coupling, which is strong on Ru, and can change or remove the moments, and with them the order and any gap."]}, "run_times": {"this_property": ["r²SCAN single point with electric field gradients (8 atoms, 420 k-points, spin-polarised): 28 s on 16 vCPUs (AMD EPYC).", "r²SCAN single point (8 atoms, 420 k-points, spin-polarised): 32 s on 16 vCPUs (AMD EPYC).", "Together these used 16 vCPU-minutes."]}}